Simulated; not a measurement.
{"fragment": "Rh(hfac)(CO)2", "formula": "RhC7HO4F6", "covered_by": "Al*, 18 in the cell, or 11.4 a nm²", "abbreviations": {"hfac": "hexafluoroacetylacetonate, C5HO2F6"}, "face": "Rh(111)", "about": "Part of a network of reactions for the thermal atomic layer deposition of Rh on itself. The slab was cut from the crystal at rev-vdW-DF2's lattice (a = 3.811 Å), and is 6.6 Å thick, with its lowest 50% of atoms held. In rev-vdW-DF2's tests of this slab with Cl, CO and an adatom, a finer k-mesh than the energies' moved an energy of adsorption by up to 0.01 eV (0.6%), a wider cell (where the site was the same) by 0.04 eV (2.1%), and more held layers by 0.06 eV (3.0%), where the percentages are of those energies' mean size. The clean slab has no moment in rev-vdW-DF2, but r²SCAN+rVV10 has a magnetic state that is 3 meV an atom lower, which isn't used.", "method": "Plane-wave PAW DFT in our DFT code. rev-vdW-DF2 made the structures and vibrations, from starts that learned potentials proposed, and r²SCAN+rVV10, optB88-vdW and RPBE are single points on those structures. optB88-vdW is close kin to rev-vdW-DF2, so their agreement shows little. RPBE has no dispersion, so it binds large fragments too weakly, to the slab and to each other. A star marks what is adsorbed. Energies are electronic, with no zero-point energy unless they say so. PET-MAD ran with D3 dispersion. The slab is Rh100, with its lowest 50 atoms held, in a cell of 1.57 nm² by 27.5 Å, with a dipole correction. Its k-mesh is 2×2 shifted for structures and 3×3 for energies, which are extrapolated from a Gaussian smearing of 0.2 eV. Each energy had a search for lower electronic states. rev-vdW-DF2's also tested for a magnet, and the other methods have spin only where it found one. In a bond or a structure the slab's atoms are marked (s) and the layer's (l), and z is from the slab's highest atom under the layer alone. Atoms count as bonded within 1.22 times the sum of their covalent radii plus 0.1 Å, and hollows of different stacking aren't told apart. Wavenumbers are with the slab held still, so by the reduced mass the stretch of a bond to one of its atoms is too low, by up to about half where that atom is much the lighter. The layer is held still too, so the stretch of a heavy atom's bond to one of its light atoms can be several times too low. The layer serves as the surface. Its atoms stay near their places in the lowest arrangement found in which all touch the slab, and none of the slab's moves by over about 1.8 Å. Each energy is taken against that layer alone. Whatever the equation names is added to the whole layer. Whether such a layer would form, or last at a process's temperature, isn't tested here.", "the_layer_alone_in_rev-vdW-DF2": {"copies_by_their_bonds": {"Al to 3 Rh": 18}, "contacts_of_bonding_length_between_copies": {"Al–Al": 33}}, "known_errors": ["Against 9 binding energies of H, O and small molecules on Ru, Rh and Ir, derived from measurements, the mean absolute error was 0.33 eV (29% of the mean size) in rev-vdW-DF2, 0.49 (43%) in r²SCAN+rVV10, 0.33 (29%) in optB88-vdW and 0.29 (25%) in RPBE. In rev-vdW-DF2, all of them were too strong. RPBE's error is mostly that of NH₃ and two alkanes, which it binds too weakly or not at all. In rev-vdW-DF2, 7 differences between them of over 0.2 eV (0.61 on average) were 25% off, and 100% had the right sign. So rev-vdW-DF2 missed our pass mark (0.2 eV and 25%, with differences under 50% off and 85% right in sign). Trends between faces are barely tested. No measured case had a halogen, a precursor or a large ligand, or was on Mo or a compound.", "In all 26 whole reactions that were checked against tabulated enthalpies (of metal halides, carbonyls and RuO₄), all four methods put the way from the gaseous precursor to the film too far uphill, by a mean 1.6 to 1.9 eV a molecule (47% to 57% of the mean size). Their spread doesn't show this error, and how it's shared among the steps is unknown.", "That check is of clean faces. Among spectators only two values were checked, water's binding among O on Ru and CO's barrier to burning among O on Rh (with 0.44 of a layer, against the measured 0.5), and the mean absolute error was 0.18 eV (20% of the mean size) in rev-vdW-DF2, 0.33 (37%) in r²SCAN+rVV10, 0.18 (21%) in optB88-vdW and 0.27 (30%) in RPBE. These are too few for a pass.", "A lower arrangement may exist. A fragment that is no step's reactant has seldom had such a start.", "Of 161 random states and tops on covered faces, a search twice as long from another seed found one lower by over 0.1 eV for 29 (18%), by 1.12 eV at most, and only a higher one for 25. It found one for 1 of the 2 that had none.", "In 14 random cases with no spin in the narrower cells, VASP's r²SCAN+rVV10 gave the saddles' heights over their two ends within 0.008 eV of this program's on average (1.0% of their mean size), and 0.04 eV at worst."], "search": "The learned potential PET-MAD relaxed 112 starts, and then 96 changes to the lowest. The starts brought the free molecule down onto the layer, and as that could bond its centre to the surface, 24 more were docked. Another learned potential relaxed the lowest again, with more starts. DFT relaxed 4 of the proposed structures.", "reaction": "Rh(hfac)(CO)2(g) → Rh(hfac)(CO)2*", "its_energy_eV": {"covered": {"rev-vdW-DF2": -5.37, "r²SCAN+rVV10": -6.06, "optB88-vdW": -5.6, "RPBE": -3.27, "range": "2.79 eV, 55% of their mean size (0.69 eV without RPBE)", "signs": "agree"}, "clean": {"rev-vdW-DF2": -3.38, "r²SCAN+rVV10": -4.25, "optB88-vdW": -3.41, "RPBE": -0.41}}, "rise_from_the_clean_face_eV": {"rev-vdW-DF2": -1.99, "r²SCAN+rVV10": -1.81, "optB88-vdW": -2.19, "RPBE": -2.86, "range": "1.05 eV, 47% of their mean size (0.38 eV without RPBE)", "signs": "agree"}, "in_rev-vdW-DF2": {"bonded": "Rh to 3 Al; O to 2 Al (×2)", "bonded_on_the_clean_face": "Rh to 3 Rh; C to 1 Rh (×5); O to 1 Rh", "bonds_to_the_slab_Å": {"Rh1–Al(l)": [2.54, 2.56, 2.57], "O6–Al(l)": [1.9, 1.92], "O11–Al(l)": [1.86, 1.88]}, "own_bonds_Å": {"Rh1–C2": 1.92, "C2–O3": 1.16, "Rh1–C4": 1.91, "C4–O5": 1.16, "O6–C7": 1.39, "C7–C8": 1.35, "Rh1–C10": 2.32, "C8–C10": 1.47, "C10–O11": 1.47, "C10–C12": 1.52, "C12–F13": 1.37, "C12–F14": 1.37, "C12–F15": 1.35, "C7–C16": 1.5, "C16–F17": 1.37, "C16–F18": 1.37, "C16–F19": 1.34}, "bader_charge_e": -3.71, "bader_charges_e": {"Rh1": -0.87, "C2": 0.91, "O3": -1.12, "C4": 0.92, "O5": -1.12, "O6": -1.46, "C7": 0.46, "C8": 0.02, "C10": 0.3, "O11": -1.43, "C12": 1.7, "F13": -0.66, "F14": -0.62, "F15": -0.63, "C16": 1.72, "F17": -0.64, "F18": -0.63, "F19": -0.63}, "work_function_eV": {"the_layer_alone": 4.57, "with_it": 4.93}, "wavenumbers_cm-1": "24 40 43 48 57 62 69 71 77 89 98 110 130 141 154 181 209 216 260 289 316 342 359 371 401 419 428 435 444 476 479 482 500 518 571 597 619 635 661 713 759 831 846 922 990 1011 1029 1083 1102 1142 1190 1272 1296 1634 1961 1986 3105", "structure_Å": "Rh1 0.00 0.00 3.70; C2 0.53 1.54 4.72; O3 0.79 2.48 5.35; C4 -1.54 -0.67 4.62; O5 -2.48 -1.01 5.20; O6 4.09 -0.24 3.12; C7 3.78 -0.21 4.48; C8 2.66 -0.77 4.99; H9 2.49 -0.63 6.06; C10 1.64 -1.54 4.27; O11 2.23 -2.26 3.13; C12 1.07 -2.62 5.18; F13 0.10 -3.36 4.57; F14 2.03 -3.52 5.57; F15 0.54 -2.11 6.31; C16 4.73 0.61 5.29; F17 6.02 0.24 5.06; F18 4.65 1.94 4.96; F19 4.49 0.51 6.61; Al(l) 1.40 1.18 1.91; Al(l) -0.75 -1.60 1.86; Al(l) -1.34 1.18 1.90; Al(l) 5.27 0.59 1.85; Al(l) 3.07 -1.20 1.85; Al(l) 1.56 -3.47 1.87"}, "notes": ["Rh(hfac)(CO)2* is bound differently on the clean face (Rh to 3 Rh; C to 1 Rh (×5); O to 1 Rh), so the two faces' values are of unlike states."], "doubts": ["Some of these results are doubtful; see the notes after them."], "notes_on_the_results": {"doubts": ["Rh(hfac)(CO)2* moves an atom of the slab or the layer by 1.16 Å, so it doesn't simply lie on the face as that was cut.", "On PET-MAD 19 of 112 starts of Rh(hfac)(CO)2* broke up, so it may split as it lands. Its state is only the lowest that stayed whole."]}, "run_times": ["a search for a fragment's layers with the learned potential PET-MAD (131 atoms): 1,475 s on 16 vCPUs (Intel Xeon).", "anneals by molecular dynamics, and relaxations with a learned potential, and not DFT (118 atoms): 59 s on one shared H100.", "relaxations with a learned potential, and not DFT, 2 runs (118 to 137 atoms): 1 to 28 s each on one shared H100.", "rev-vdW-DF2 relaxation of a slab in our DFT code, 9 runs (118 to 137 atoms): 87 to 1,499 s each on 16 vCPUs (AMD EPYC, Intel Xeon).", "rev-vdW-DF2 single point on a slab in our DFT code, with a search for lower electronic states, 3 runs (118 atoms): 148 to 2,865 s each on 16 vCPUs (Intel Xeon).", "a search for a fragment's poses with the learned potential PET-MAD (137 atoms): 2,267 s on 16 vCPUs (AMD EPYC).", "r²SCAN+rVV10 single point on a slab in our DFT code, with a search for lower electronic states, 2 runs (118 to 137 atoms): 591 to 715 s each on 16 vCPUs (Intel Xeon).", "optB88-vdW single point on a slab in our DFT code, with a search for lower electronic states, 2 runs (118 to 137 atoms): 115 to 483 s each on 16 vCPUs (AMD EPYC, Intel Xeon).", "RPBE single point on a slab in our DFT code, with a search for lower electronic states, 2 runs (118 to 137 atoms): 132 s each on 16 vCPUs (AMD EPYC, Intel Xeon).", "a run of our DFT code that needed more memory, 2 runs (137 atoms): 534 to 847 s each on 16 vCPUs (Intel Xeon).", "rev-vdW-DF2 single point on a slab in our DFT code, with a search for lower electronic states, 2 runs (137 atoms): 513 to 619 s each on 32 vCPUs (AMD EPYC).", "rev-vdW-DF2 force constants of an adsorbate by finite differences in our DFT code, 4 runs (137 atoms): 1,455 to 3,078 s each on 16 vCPUs (AMD EPYC, Intel Xeon)."]}